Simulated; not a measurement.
{"material": "amorphous SiO₂/largely crystalline HfO₂ with an oxide layer of 50% Po and 50% Ti", "family": "dipole layers between amorphous silica and largely crystalline hafnia", "design": {"dopant": "Po", "codopant": "Ti", "share": 50}, "added_cations_1e14_per_cm2": {"Po": 3.63, "Ti": 3.63}, "method": "Learned potentials made this structure. NEP89 quenched the two films, and PET-MAD relaxed them, and then, with every mass set to 25 u, melted the middle of the stack at 5000 K, held it at 3200 K for 4.5 ps, cooled it to 1400 K in 9 ps and then to 100 K, and relaxed it. r²SCAN at 500 eV (PAW, Γ point, dipole correction) then relaxed it for up to 12 steps, towards 0.12 eV/Å. Atoms tagged 0 stayed where the potentials put them, and those tagged 2 moved as one body. The undoped stacks' and crystalline oxides' values were calculated beforehand in the DFT code, with the same PAW files. A threshold shift is the vacuum step of a blank, which is the same stack with a layer of HfO₂, less this stack's.", "check_against_measurements": "This method missed its check: for six elements, differences between mean shifts were 0.32 V off, where 0.25 was allowed and predicting no change gives 0.44. That supports a large change's direction, and not its size. The other quantities are unchecked. No measured shift was compared for Po. Measured with Ti alone, in other stacks: about +0.25 V for 1 nm of its oxide (Maeng et al., Applied Physics Letters 96, 082905, 2010).", "limits": "There is no silicon channel, gate metal or fixed charge, and the layer was put at the interface by hand. The potentials have no explicit long-range electrostatics. PET-MAD's energies favour large dipoles more than r²SCAN's do, so it probably exaggerates differences between layers. The slab's free faces can set its gap. The melt's height is fixed by an assumed volume for each oxide, which the added thickness mostly repeats.", "note": "This is one small glass. Its step scatters from glass to glass by 0.6 to 1.2 V, depending on the layer, so only the mean of many is a prediction. A state's shares are as the DFT code divides it among the atoms, and another division would give other shares.", "zero_of_the_shifts": "The blank only adds HfO₂ to HfO₂, which should shift nothing, yet its vacuum step lies 0.26 ± 0.05 V from that of the stack with no layer, for an unknown cause. So the zero of these shifts is unsure by about that much, and those from the blank were mostly more negative than the measured ones.", "threshold_shift_of_all_cells_V": {"mean": -0.823, "standard_error": 0.069, "cells": 125, "mean_from_the_stack_with_no_layer": -0.55}, "r2SCAN": {"vacuum_step_hafnia_less_silica_eV": -1.372, "slab_gap_eV": 2.964, "highest_filled_state_shares": {"Si": 0.01, "O": 0.94, "Hf": 0.03, "Po": 0.01, "Ti": 0.01}, "lowest_empty_state_shares": {"Si": 0.0, "O": 0.21, "Hf": 0.04, "Po": 0.0, "Ti": 0.75}, "threshold_shift_V": -0.545, "largest_force_left_eV_per_angstrom": 0.998, "dopants": {"Po": {"effective_coordination_number": 3.48, "oxygen_bond_angstrom": 2.062, "share_of_its_oxygens_on_Si": 0.21, "share_of_its_oxygens_on_Hf": 0.71}, "Ti": {"effective_coordination_number": 4.48, "oxygen_bond_angstrom": 1.898, "share_of_its_oxygens_on_Si": 0.32, "share_of_its_oxygens_on_Hf": 0.68}}, "Si_O_Si_bridges": 42, "oxygens_on_one_Si": 12, "O_O_bonds": 0}, "structure_from_the_learned_potentials": {"cell_angstrom": [10.5, 10.5, 29.0], "elements": "Si Si O O Si O Si O O O O O Si O O O Si O O O O Si O O Si O O O O O Si O O O O O O Si O O Si O O O Si O O O O O O Si O Si O O O Si O Si Si O Si Si Si Si Si O Si O Si O O O O Hf O Hf O O Hf O O Hf Hf Hf O Hf Hf O Hf O O O O O O O O Hf Hf O O O Hf Hf O Hf O O O O O Hf O O Hf Hf O O O Hf O O O O O Hf O O O Hf Hf O O O O Hf Hf Hf O O O O O Po O Po O O Ti O O Po Ti O O O O Ti Po O O O O Ti O O", "tags": "111011001010100101001111001110011000111011100111001000000111101000000110222122221111121121111222212122212212221121122211112111211122212211212121111111111111111111111111", "positions_angstrom": [[7.843, 8.443, 11.862], [0.988, 7.761, 17.037], [7.894, 10.026, 11.347], [8.092, 8.083, 7.676], [0.124, 2.554, 8.998], [9.402, 8.111, 12.294], [3.524, 4.917, 7.701], [3.116, 3.634, 6.757], [2.234, 0.538, 10.317], [4.098, 6.416, 5.21], [3.93, 5.832, 11.624], [0.769, 2.7, 5.78], [0.726, 0.309, 10.799], [2.774, 8.664, 6.18], [2.64, 6.227, 7.342], [7.728, 1.458, 9.536], [5.498, 5.743, 5.842], [10.498, 3.621, 10.228], [1.29, 6.825, 5.254], [4.812, 10.078, 5.774], [1.264, 7.071, 11.783], [4.424, 4.679, 10.607], [7.359, 7.923, 15.824], [4.612, 0.298, 10.712], [6.309, 0.128, 5.968], [5.06, 5.32, 7.348], [3.457, 8.252, 13.353], [3.356, 8.552, 10.391], [3.477, 4.652, 9.287], [6.863, 2.955, 7.411], [2.055, 2.389, 6.737], [5.263, 2.195, 9.223], [9.727, 7.193, 9.944], [10.346, 6.828, 7.595], [1.585, 2.335, 8.295], [8.13, 5.674, 8.689], [10.366, 3.985, 12.895], [7.766, 1.157, 11.135], [6.371, 1.748, 11.725], [6.619, 6.899, 5.786], [9.515, 3.654, 11.55], [10.316, 1.132, 9.74], [5.981, 5.007, 10.223], [3.594, 10.123, 8.209], [2.75, 7.057, 5.949], [8.375, 4.798, 11.258], [4.268, 3.199, 11.323], [1.386, 9.083, 18.009], [6.418, 1.572, 5.208], [9.166, 7.465, 5.354], [8.858, 2.175, 11.758], [3.431, 10.082, 6.602], [10.021, 4.987, 5.843], [7.791, 7.989, 6.068], [2.642, 0.963, 6.238], [6.151, 4.342, 5.234], [6.517, 0.387, 7.553], [0.027, 7.864, 11.148], [0.468, 9.26, 10.521], [3.444, 10.076, 9.842], [5.044, 1.86, 10.808], [9.66, 3.036, 7.764], [7.45, 5.688, 10.244], [9.029, 7.041, 8.515], [10.364, 6.546, 5.984], [6.956, 3.012, 5.778], [6.589, 1.735, 8.438], [8.534, 3.008, 5.381], [9.867, 3.431, 6.189], [1.956, 7.979, 15.72], [7.071, 9.035, 14.692], [7.341, 9.453, 5.515], [5.935, 7.402, 23.785], [8.327, 9.151, 21.778], [3.127, 0.402, 23.733], [3.746, 9.106, 15.197], [5.606, 2.152, 21.974], [9.744, 0.398, 22.263], [5.934, 0.402, 23.786], [3.078, 9.153, 21.776], [10.389, 3.683, 18.126], [2.344, 0.181, 14.639], [9.092, 2.053, 18.034], [2.795, 2.214, 19.651], [5.476, 4.063, 18.161], [7.078, 9.151, 23.363], [1.244, 1.917, 18.082], [5.452, 7.208, 18.268], [4.493, 7.402, 22.259], [5.582, 9.615, 14.822], [2.915, 9.054, 19.679], [4.026, 5.639, 18.18], [9.421, 7.426, 20.189], [5.606, 5.651, 21.973], [3.077, 2.153, 21.776], [0.685, 0.399, 23.789], [3.077, 5.655, 21.776], [10.316, 1.109, 15.502], [8.375, 3.903, 23.737], [8.271, 5.785, 19.682], [1.83, 5.649, 23.364], [5.934, 3.903, 23.787], [0.355, 9.15, 21.976], [4.291, 4.197, 16.201], [7.08, 5.651, 23.364], [1.83, 2.15, 23.364], [6.54, 2.556, 19.184], [7.079, 2.151, 23.364], [0.685, 3.9, 23.792], [3.126, 3.902, 23.732], [6.683, 3.086, 16.725], [4.352, 7.31, 20.103], [8.327, 2.153, 21.779], [5.415, 0.546, 18.343], [4.791, 2.071, 14.652], [3.127, 7.402, 23.735], [9.742, 7.4, 22.264], [4.494, 3.903, 22.259], [9.647, 0.473, 20.142], [7.65, 2.324, 14.507], [0.243, 3.988, 16.149], [2.688, 5.738, 19.718], [0.355, 5.65, 21.977], [7.354, 7.672, 18.758], [0.513, 0.652, 12.384], [9.232, 3.821, 20.039], [0.354, 2.15, 21.979], [8.254, 1.27, 16.075], [4.073, 3.856, 20.103], [2.176, 5.234, 14.651], [0.686, 7.4, 23.788], [1.831, 9.148, 23.363], [9.743, 3.899, 22.264], [1.52, 4.059, 19.382], [8.376, 7.402, 23.738], [8.376, 0.4, 23.736], [4.214, 0.589, 20.107], [8.46, 9.17, 19.548], [4.494, 0.403, 22.261], [3.159, 5.938, 16.225], [5.605, 9.153, 21.973], [4.678, 9.13, 18.454], [8.327, 5.654, 21.779], [10.009, 7.376, 16.521], [1.817, 7.456, 20.055], [0.346, 10.186, 14.229], [4.437, 7.47, 16.317], [0.099, 5.246, 14.54], [6.832, 0.348, 17.019], [6.442, 5.74, 17.031], [8.144, 6.409, 16.468], [8.359, 5.298, 15.107], [6.371, 5.366, 19.453], [6.186, 3.658, 14.863], [8.092, 1.914, 19.736], [7.023, 8.316, 13.217], [9.446, 9.805, 17.952], [7.111, 0.212, 19.687], [4.114, 2.291, 18.024], [3.091, 7.443, 11.831], [3.192, 1.972, 15.9], [1.702, 6.362, 17.638], [9.101, 5.304, 17.932], [1.747, 0.272, 19.876], [8.282, 10.141, 14.757], [0.364, 0.308, 18.59], [7.305, 7.264, 10.824], [3.895, 0.214, 16.667]]}, "structure_after_r2SCAN": {"cell_angstrom": [10.5, 10.5, 29.0], "elements": "Si Si O O Si O Si O O O O O Si O O O Si O O O O Si O O Si O O O O O Si O O O O O O Si O O Si O O O Si O O O O O O Si O Si O O O Si O Si Si O Si Si Si Si Si O Si O Si O O O O Hf O Hf O O Hf O O Hf Hf Hf O Hf Hf O Hf O O O O O O O O Hf Hf O O O Hf Hf O Hf O O O O O Hf O O Hf Hf O O O Hf O O O O O Hf O O O Hf Hf O O O O Hf Hf Hf O O O O O Po O Po O O Ti O O Po Ti O O O O Ti Po O O O O Ti O O", "tags": "111011001010100101001111001110011000111011100111001000000111101000000110222122221111121121111222212122212212221121122211112111211122212211212121111111111111111111111111", "positions_angstrom": [[7.703, 8.374, 11.761], [0.476, 8.241, 16.558], [7.944, 9.954, 11.258], [8.092, 8.083, 7.676], [0.105, 2.488, 8.966], [9.159, 7.826, 12.369], [3.524, 4.917, 7.701], [3.116, 3.634, 6.757], [2.149, 0.44, 10.194], [4.098, 6.416, 5.21], [3.891, 5.755, 11.635], [0.769, 2.7, 5.78], [0.695, 0.457, 10.859], [2.774, 8.664, 6.18], [2.64, 6.227, 7.342], [7.723, 1.465, 9.53], [5.498, 5.743, 5.842], [10.455, 3.521, 10.218], [1.29, 6.825, 5.254], [4.812, 10.078, 5.774], [1.084, 6.875, 11.676], [4.373, 4.605, 10.602], [6.804, 8.366, 15.598], [4.506, 0.208, 10.728], [6.309, 0.128, 5.968], [5.06, 5.32, 7.348], [3.213, 8.228, 13.212], [3.218, 8.451, 10.316], [3.439, 4.624, 9.278], [6.863, 2.955, 7.411], [2.055, 2.389, 6.737], [5.241, 2.115, 9.228], [9.662, 7.624, 9.854], [10.346, 6.828, 7.595], [1.585, 2.335, 8.295], [8.13, 5.674, 8.689], [10.213, 4.028, 12.851], [7.715, 1.087, 11.106], [6.298, 1.595, 11.712], [6.619, 6.899, 5.786], [9.434, 3.599, 11.496], [10.278, 1.031, 9.639], [5.928, 4.915, 10.19], [3.594, 10.123, 8.209], [2.75, 7.057, 5.949], [8.327, 4.778, 11.19], [4.225, 3.12, 11.303], [0.84, 9.509, 17.613], [6.418, 1.572, 5.208], [9.166, 7.465, 5.354], [8.732, 2.156, 11.76], [3.431, 10.082, 6.602], [10.021, 4.987, 5.843], [7.791, 7.989, 6.068], [2.642, 0.963, 6.238], [6.151, 4.342, 5.234], [6.517, 0.387, 7.553], [-0.115, 7.862, 11.282], [0.418, 9.394, 11.276], [3.376, 9.986, 9.815], [4.974, 1.759, 10.8], [9.66, 3.036, 7.764], [7.369, 5.64, 10.184], [9.029, 7.041, 8.515], [10.364, 6.546, 5.984], [6.956, 3.012, 5.778], [6.589, 1.735, 8.438], [8.534, 3.008, 5.381], [9.867, 3.431, 6.189], [1.334, 8.712, 15.219], [6.675, 9.327, 14.316], [7.341, 9.453, 5.515], [5.395, 7.816, 23.372], [7.787, 9.565, 21.365], [2.587, 0.816, 23.32], [3.471, 9.554, 14.824], [5.066, 2.566, 21.561], [9.204, 0.812, 21.85], [5.394, 0.817, 23.373], [2.538, 9.567, 21.363], [9.882, 4.091, 17.765], [2.208, 0.524, 14.104], [8.642, 2.432, 17.675], [2.289, 2.628, 19.249], [4.968, 4.487, 17.806], [6.538, 9.565, 22.95], [0.764, 2.377, 17.736], [4.963, 7.637, 17.906], [3.953, 7.816, 21.846], [5.245, 10.046, 14.262], [2.398, 9.468, 19.271], [3.531, 6.061, 17.783], [8.925, 7.849, 19.773], [5.066, 6.065, 21.56], [2.537, 2.567, 21.363], [0.145, 0.813, 23.376], [2.537, 6.069, 21.364], [10.212, 1.082, 15.47], [7.835, 4.317, 23.324], [7.769, 6.211, 19.286], [1.29, 6.063, 22.951], [5.394, 4.317, 23.374], [-0.185, 9.565, 21.563], [3.745, 4.55, 15.831], [6.54, 6.065, 22.951], [1.29, 2.564, 22.95], [6.021, 2.954, 18.85], [6.539, 2.565, 22.951], [0.145, 4.314, 23.378], [2.586, 4.316, 23.319], [6.188, 3.561, 16.476], [3.818, 7.719, 19.707], [7.787, 2.567, 21.366], [4.939, 0.967, 17.954], [4.616, 2.445, 14.341], [2.587, 7.816, 23.322], [9.202, 7.814, 21.851], [3.954, 4.317, 21.846], [9.153, 0.848, 19.714], [7.666, 2.658, 14.504], [-0.134, 4.358, 15.826], [2.185, 6.171, 19.318], [-0.185, 6.064, 21.564], [6.862, 8.096, 18.381], [0.554, 1.245, 12.279], [8.716, 4.249, 19.639], [-0.186, 2.564, 21.566], [8.067, 1.207, 15.848], [3.557, 4.268, 19.689], [1.715, 5.723, 14.255], [0.146, 7.814, 23.375], [1.291, 9.563, 22.95], [9.203, 4.314, 21.852], [1.003, 4.527, 18.984], [7.836, 7.816, 23.325], [7.836, 0.814, 23.323], [3.687, 1.026, 19.69], [7.978, 9.592, 19.145], [3.954, 0.817, 21.848], [2.772, 6.324, 15.804], [5.065, 9.567, 21.56], [4.206, 9.556, 18.122], [7.787, 6.068, 21.366], [9.493, 7.79, 16.104], [1.291, 7.872, 19.603], [0.286, 10.44, 13.946], [3.922, 7.948, 16.01], [-0.315, 5.529, 14.219], [6.372, 0.715, 16.646], [5.93, 6.175, 16.636], [7.641, 6.807, 16.11], [7.859, 5.671, 14.754], [5.866, 5.812, 19.069], [6.164, 3.933, 14.56], [7.59, 2.313, 19.352], [6.664, 8.382, 12.978], [8.867, 10.295, 17.471], [6.621, 0.609, 19.3], [3.62, 2.706, 17.61], [2.913, 7.32, 11.745], [2.978, 2.466, 15.472], [1.267, 6.872, 17.078], [8.59, 5.72, 17.53], [1.235, 0.684, 19.437], [7.951, 10.339, 14.346], [-0.096, 0.747, 18.108], [7.195, 7.208, 10.709], [3.55, 0.643, 16.273]]}, "run_times": ["melt and quench of 2 cells with the learned potential PET-MAD, 64 runs (168 atoms): 2,137 to 4,847 s each on 4 vCPUs (AMD EPYC, Intel Xeon).", "r²SCAN relaxation, 127 runs (168 atoms): 443 to 2,405 s each on 16 vCPUs (AMD EPYC, Intel Xeon).", "HSE06 single point, 4 runs (168 atoms): 873 to 1,854 s each on 16 vCPUs (AMD EPYC, Intel Xeon)."]}